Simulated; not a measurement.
{"series": "RhCp(CO)2* + O* → Rh(CO)2* + cyclo[CH(O)CHCHCHCH]* (Cp is cyclopentadienyl, C5H5), on the clean faces of conductors", "what_changes": "the face", "about": "These values are gathered from the members' own records, and the series may have further members that aren't given here. A pair of members is compared in the methods that have both. The methods disagree on it if two put it in opposite orders, each by more than any stated margin, and it's otherwise too close to tell if one is within that margin. Signs are counted likewise. A percentage is null where the mean size is within the margin. Agreement between methods doesn't show that they're right.", "quantities": [{"quantity": "the reaction's energy, in eV", "methods_and_checks": ["Plane-wave PAW DFT. rev-vdW-DF2 made the structures and vibrations, from starts that learned potentials proposed, and r²SCAN+rVV10, optB88-vdW and RPBE are single points on those structures. optB88-vdW is close kin to rev-vdW-DF2, so their agreement shows little, and RPBE has no dispersion, so it binds large fragments too weakly. A star marks what is adsorbed. Each fragment is alone in its cell on a clean face, where a film that grows is crowded and rough. Energies are electronic, with no zero-point energy unless they say so. Against 9 binding energies of H, O and small molecules on Ru, Rh and Ir, derived from measurements, the mean absolute error was 0.33 eV (29% of the mean size) in rev-vdW-DF2, 0.49 (43%) in r²SCAN+rVV10, 0.33 (29%) in optB88-vdW and 0.29 (25%) in RPBE. In rev-vdW-DF2, all of them were too strong. RPBE's error is mostly that of NH₃ and two alkanes, which it binds too weakly or not at all. In rev-vdW-DF2, 7 differences between them of over 0.2 eV (0.61 on average) were 25% off, and 100% had the right sign. So rev-vdW-DF2 missed our pass mark (0.2 eV and 25%, with differences under 50% off and 85% right in sign). Trends between faces are barely tested. No measured case had a halogen, a precursor or a large ligand, or was on Mo or a compound. In all 26 whole reactions that were checked against tabulated enthalpies (of metal halides, carbonyls and RuO₄), all four methods put the way from the gaseous precursor to the film too far uphill, by a mean 1.6 to 1.9 eV a molecule (47% to 57% of the mean size). Their spread doesn't show this error, and how it's shared among the steps is unknown."], "members": [{"member": "Rh(100)", "note": "RhCp(CO)2* has a ring that lies on the slab, and holds its Rh by only one carbon, so it's well on the way to splitting.", "rev-vdW-DF2": -0.02, "r²SCAN+rVV10": 0.02, "optB88-vdW": -0.12, "RPBE": -0.35}, {"member": "Rh(111)", "note": "Rh(CO)2* has a ligand that touches its Rh only by another atom than the usual C, which is 2.59 Å away.", "rev-vdW-DF2": 0.15, "r²SCAN+rVV10": 0.05, "optB88-vdW": 0.29, "RPBE": 0.71}, {"member": "Rh(211)", "note": "RhCp(CO)2* is 0.55 eV higher in rev-vdW-DF2 in the lowest pose found with no bond past the usual limit.", "rev-vdW-DF2": 0.75, "r²SCAN+rVV10": 0.74, "optB88-vdW": 0.71, "RPBE": 0.67}], "agreement": {"margin": 0.05, "all methods but RPBE": {"on_each_member's_sign": {"agree": 1, "disagree": 0, "too_close_to_tell": 2}, "on_each_pair's_order": {"agree": 2, "disagree": 0, "too_close_to_tell": 1}}, "all methods": {"on_each_member's_sign": {"agree": 1, "disagree": 0, "too_close_to_tell": 2}, "on_each_pair's_order": {"agree": 1, "disagree": 0, "too_close_to_tell": 2}}, "r²SCAN+rVV10 against rev-vdW-DF2": {"on_each_member's_sign": {"agree": 1, "disagree": 0, "too_close_to_tell": 2}, "on_each_pair's_order": {"agree": 2, "disagree": 0, "too_close_to_tell": 1}, "mean_difference": -0.0233, "mean_absolute_difference_as_percent_of_the_mean_size": 16.3, "mean_absolute_difference_in_changes_between_members_as_percent_of_their_mean_size": 18.2}, "optB88-vdW against rev-vdW-DF2": {"on_each_member's_sign": {"agree": 2, "disagree": 0, "too_close_to_tell": 1}, "on_each_pair's_order": {"agree": 3, "disagree": 0}, "mean_difference": 0.0, "mean_absolute_difference_as_percent_of_the_mean_size": 30.4, "mean_absolute_difference_in_changes_between_members_as_percent_of_their_mean_size": 31.2}, "RPBE against rev-vdW-DF2": {"on_each_member's_sign": {"agree": 2, "disagree": 0, "too_close_to_tell": 1}, "on_each_pair's_order": {"agree": 2, "disagree": 0, "too_close_to_tell": 1}, "mean_difference": 0.05, "mean_absolute_difference_as_percent_of_the_mean_size": 105.4, "mean_absolute_difference_in_changes_between_members_as_percent_of_their_mean_size": 115.6}}}, {"quantity": "the barrier, as the rise from the reactants to the highest of them, the top and the products, in eV", "methods_and_checks": ["Plane-wave PAW DFT. rev-vdW-DF2 made the structures and vibrations, from starts that learned potentials proposed, and r²SCAN+rVV10, optB88-vdW and RPBE are single points on those structures. optB88-vdW is close kin to rev-vdW-DF2, so their agreement shows little, and RPBE has no dispersion, so it binds large fragments too weakly. A star marks what is adsorbed. Each fragment is alone in its cell on a clean face, where a film that grows is crowded and rough. Energies are electronic, with no zero-point energy unless they say so. Against 15 barriers of small molecules on Ru, Rh, Ir and NiAl, derived from measurements (three are those of functionals that match molecular beams, one of them RPBE), the mean absolute error was 0.41 eV (46% of the mean size) in rev-vdW-DF2, 0.50 (55%) in r²SCAN+rVV10, 0.35 (39%) in optB88-vdW and 0.16 (18%) in RPBE. On average rev-vdW-DF2 put the 7 from the gas 0.56 eV (77%) too low, the 5 splittings on the surface 0.29 eV (31%) too low and the 3 recombinations 0.28 eV (22%) too high. In rev-vdW-DF2, 29 differences between them of over 0.2 eV (0.87 on average) were 58% off, and 86% had the right sign. So rev-vdW-DF2 missed our pass mark (0.2 eV and 25%, with differences under 50% off and 85% right in sign). RPBE met it. Trends between faces are barely tested. No measured case had a halogen, a precursor or a large ligand, or was on Mo or a silicide. In all 26 whole reactions that were checked against tabulated enthalpies (of metal halides, carbonyls and RuO₄), all four methods put the way from the gaseous precursor to the film too far uphill, by a mean 1.6 to 1.9 eV a molecule (47% to 57% of the mean size). Their spread doesn't show this error, and how it's shared among the steps is unknown."], "members": [{"member": "Rh(100)", "note": "On the lowest proposed path DFT couldn't converge this step's saddle, so the barrier is only an estimate, which may be too high or too low. RhCp(CO)2* has a ring that lies on the slab, and holds its Rh by only one carbon, so it's well on the way to splitting. ", "r²SCAN+rVV10": 1.14, "optB88-vdW": 1.13, "RPBE": 1.11}, {"member": "Rh(111)", "note": "On the lowest proposed path DFT couldn't converge this step's saddle, so the barrier is only an estimate, which may be too high or too low. Rh(CO)2* has a ligand that touches its Rh only by another atom than the usual C, which is 2.59 Å away.", "rev-vdW-DF2": 1.92, "r²SCAN+rVV10": 1.91, "optB88-vdW": 1.97, "RPBE": 2.5}, {"member": "Rh(211)", "note": "RhCp(CO)2* is 0.55 eV higher in rev-vdW-DF2 in the lowest pose found with no bond past the usual limit. ", "rev-vdW-DF2": 1.86, "r²SCAN+rVV10": 1.96, "optB88-vdW": 1.78, "RPBE": 1.95}]}]}